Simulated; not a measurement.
{"formula": "Ag5SbO4", "space_group": "C2/m", "property": "optical response and colour of a metal", "method": {"name": "r²SCAN", "program": "dft", "known_error": "In our tests on 21 metals, its reflectance near 633 nm missed the measured one by 4 percentage points in the median, but by 19 to 28 in copper, TiN and AuAl₂, and in an earlier test by 38 in VN."}, "notes": ["The spectrum is that of independent particles, without local fields or spin–orbit coupling. The free electrons' damping isn't calculated, but taken as 0.1 eV. The transitions between bands are smeared by 0.1 eV, and their lifetimes, which would smooth peaks and dips, are left out.", "A reflectance is a flat surface's at normal incidence, and the colour is that of its mirror reflection in daylight. They and ε are means over polarisations. The film is free-standing and has that mean ε, and the sunlight is AM1.5G. The sphere is far smaller than the wavelength, and a value for a range is a mean over photon energy.", "r²SCAN puts the filled d bands of Ag too high, so any transitions from them begin too low, in a true metal by some tenths of an eV.", "The lowest plasmon is taken as the first energy at which ε₁ rises through zero with an ε₂ under 2, or under 5 if that zero is sharp. The strongest peak of energy loss can lie far higher. Over 8 eV ε₁ often grazes zero, so the plasmon can be many eV wide, and another zero could have counted. Its energy hasn't been tested against measurement."], "structure": {"cell": {"a": 13.244, "b": 3.09, "c": 7.082, "beta": 101.91}, "sites": [["Ag", "2a", 0, 0, 0], ["Ag", "4i", 0.3171, 0, 0.7185], ["Ag", "4i", 0.3239, 0, 0.1195], ["Sb", "2c", 0, 0, 0.5], ["O", "4i", 0.1475, 0, 0.5192], ["O", "4i", 0.4878, 0, 0.3052]], "relaxed_in": "r²SCAN", "starting_structure": "a calculated one from the Alexandria database"}, "values": {"unscreened_plasma_energy_of_free_electrons_eV": 2.93, "least_unscreened_plasma_energy_over_polarisations_eV": 1.7, "polarisation_of_plasmon_and_onset": "in the direction in which the crystal conducts best", "lowest_plasmon_eV": 11.5, "interband_onset_eV": 0.97, "reflectance_percent": {"450 nm": 24, "550 nm": 23, "633 nm": 23, "650 nm": 23}, "permittivity_at_633_nm": {"ε1": 4.2, "ε2": 4.6}, "interband_ε2": {"0.5 eV": 0.36, "0.75 eV": 2.8, "1 eV": 7.5, "1.25 eV": 6.6, "1.5 eV": 5.6, "2 eV": 4.6, "3 eV": 5.6, "5 eV": 3.8}, "colour_CIELAB": {"L*": 55, "a*": 0, "b*": -2, "C*": 2}, "sunlight_absorbed_by_an_opaque_piece_percent": 67, "daylight_through_a_10_nm_film_percent": 61, "width_of_hyperbolic_range_eV": 0.66, "absorption_of_a_small_sphere_in_water_um2_per_um3": {"400 to 700 nm": 15, "700 to 1350 nm": 14}, "mean_interband_ε2_from_800_to_2500_nm": 5.0}, "ground_state": {"method": "r²SCAN", "program": "dft", "energy_above_hull_meV_per_atom": 77, "magnetic_order": "none"}, "notes_on_the_results": {"notes": ["The free electrons' plasma energy is 2.93 eV (4.1 along b, 2.5 at 21° from a and 1.7 at 33° from c). The plasmon is given for light polarised in the direction in which the crystal conducts best. That polarisation's ε₁ first rises through zero at 1.54 eV, but with an ε₂ of 3.1 that is too damped to count as a plasmon. With such a loss a zero counts only if its width is under a fifth of its energy, and this one's width is 0.80 eV. The lowest zero that is sharp, or has little loss, is the plasmon at 11.50 eV.", "Up to 8 eV, the mean ε₂ of the transitions between bands has local peaks of 7.5 at 1.1 eV and 5.7 at 3.1 eV. For light polarised in the direction in which the crystal conducts best, the ε₂ of the transitions between bands first reaches 1 at 0.97 eV. A clear window, in which it stays under 1 just above the plasmon, is looked for only where the plasmon lies under 5 eV.", "At 633 nm, by axis, ε is 2.5 + 3.2i along b, 2.6 + 5.0i at 24° from a and 7.7 + 5.7i at 36° from c. Depending on the polarisation, the reflectance runs from 16 to 28%, a contrast of 12 points.", "Between 0.5 and 5 eV, a small sphere of it in water absorbs with its most prominent peak at 1.28 eV, where its cross-section for each volume is 17 μm² per μm³ and ε is −2.5 + 3.5i for the polarisation that absorbs most. By 5 eV that cross-section has risen further, to 36. The sphere's plasmon needs ε₁ near −3.5 and a small ε₂.", "From 0.53 eV to 1.19 eV the crystal is hyperbolic: ε₁ is negative for one polarisation and positive for another, and in both larger in size than ε₂. The loss matters least at 0.67 eV, where ε is −29 + 5.5i along b and 7.6 + 1.9i perpendicular to the ab plane. Its lower end is set by the positive ε₁, and just beyond it ε is 2.0 + 2.1i at 26° from c. Its upper end is set by the negative ε₁, and just beyond it ε is −3.5 + 3.6i along b."]}, "run_times": {"this_property": ["r²SCAN single point with independent-particle optics (10 atoms, 450 k-points, 225-point k-mesh for the optics, 113 bands, k·p interpolation between the k-points): 32 s on 16 vCPUs (AMD EPYC)."]}}